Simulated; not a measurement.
{"subject": "Diffusion of one Al adatom on Cu(100) under 3% of biaxial compression", "series": ["Adatoms on Cu(100) under 3% of biaxial compression, in which the adatom changes", "Al adatoms on Cu(100), under strain, in which the biaxial strain changes"], "substrate": "The cell has Cu₈₀ and one adatom, in 9.77 × 9.77 Å at 90°, and is 22.6 Å high. It was cut from the fcc crystal (a = 3.561 Å in r²SCAN+rVV10), with close-packed rows along x, and its lowest 32 atoms are held. The clean slab was relaxed in each semilocal method, also from one random shake, which found nothing lower by over 0.02 eV. No other reconstruction was tried, whatever the real face does.", "method": {"r²SCAN+rVV10": "Plane-wave PAW in the DFT code, with a cutoff of 450 eV (the middle of a smooth one), 3 × 3 k-points centred on Γ, Gaussian smearing of 0.15 eV extrapolated to zero, and a dipole correction. Sites and saddles were run without spin, unless a test of each found a lower magnetic state. Each site and saddle is converged to 0.03 eV/Å on DFT's own forces, and each saddle's DFT curvature along its path is negative or nearly zero, unless a doubt says otherwise. Forces had an SCF tolerance of 1e-6 eV an atom, which is looser than the default. Each energy had the default, and the program's search for lower electronic states.", "PBEsol": "Converged in the same way at its own lattice constant (+0.1%), with a cutoff of 420 eV. Its points began at r²SCAN+rVV10's, and it had no search of its own for other sites or paths.", "RPBE": "Converged in the same way at its own lattice constant (+3.2%), with a cutoff of 420 eV. Its points began at r²SCAN+rVV10's, and it had no search of its own for other sites or paths.", "search": "The learned potential PET-MAD-S v1.6.0, corrected to this case's 14 r²SCAN+rVV10 points, proposed the structures. From 3 unlike places it found 1 site and traced 1 path between sites, and 2 exchanges with one surface atom, of which DFT followed the lowest if it came within about 0.6 eV of the hops. Every energy here is DFT's, but which sites a saddle joins, and the stability of each point in other directions, rest on that corrected potential.", "left_out": "The energies have no zero-point or thermal part, and no spin–orbit coupling. The cell is neutral, and the surface has no defects but those named."}, "known_errors": ["No measurement on a strained, capped, alloyed or partly covered metal was compared. Against 87 measured barriers on flat faces, mostly of metals, r²SCAN+rVV10's median error is 26% (0.08 eV), more often too high than too low, which misses our mark of 20%. Between cases that share an adatom or a substrate and differ by over 0.1 eV, it has the right order in 169 of 186 pairs, with a mean error of 47% of the mean difference. The measurements have errors too, and those of different laboratories sometimes differ severalfold. On the 67 that all three have, the median errors are 25% in r²SCAN+rVV10, 26% in PBEsol and 19% in RPBE.", "Against 26 measured adsorption energies of metal atoms, nearly all on metals, r²SCAN+rVV10's median error is 26% (0.53 eV; always guessing the measured median gives 15%), and it binds too strongly in 21. That misses our mark of 10%.", "A harder search from other starts, begun on another potential, was made for 24 random cases of this sort. It changed none of 31 barriers by over 0.03 eV, and 2 more had a value in only one of the searches. Rearranged structures are only met by chance, and it met one over 0.1 eV below the usual search's lowest in 1 of those cases. In one its lowest site was 1.6 eV (20%) higher.", "In 15 random cases on flat metals, two more layers with a finer k-mesh and more vacuum changed barriers by a mean of 0.01 eV (2% of their mean size) and at most 0.03 eV, and adsorption energies by a mean of 0.04 eV (1% or less of their mean size) and at most 0.14 eV. In 1 case the larger cell gave no barrier. In one more the two cells' lowest sites were unlike structures, 2.8 eV apart.", "In 11 random cases on flat metals, a wider cell changed barriers by a mean of 0.01 eV (3% of their mean size) and at most 0.07 eV, and adsorption energies by a mean of 0.04 eV (1% of their mean size) and at most 0.11 eV. In one more the two cells' lowest sites were unlike structures, 1.1 eV apart."], "meanings": "An adsorption energy is from the clean slab and the free atom, and is negative where the atom binds. A barrier for hopping is the highest saddle on the lowest route that was found from the adatom's lowest site to a copy of it, less that site's energy. A structure counts as rearranged, and not as a site, if an atom of the slab has left its place, or if the adatom lies over 2 Å below where it would touch the slab from above (by covalent radii).", "energies_eV": {"barrier for hopping, in the easiest direction": {"r²SCAN+rVV10": 0.527, "PBEsol": 0.512, "RPBE": 0.464}, "adsorption energy": {"r²SCAN+rVV10": -3.669, "PBEsol": -3.731, "RPBE": -2.969}}, "not_found": ["The barrier for exchange with a surface atom isn't given in r²SCAN+rVV10, PBEsol and RPBE, as r²SCAN+rVV10's lowest route slides a whole endless row of the surface, which only so small a cell allows. That route's top lies 0.86, 0.86 and 0.65 eV above the site."], "agreement_between_methods": ["The barrier for hopping spans 0.063 eV among these 3 methods, or 13% of their mean size.", "The adsorption energy spans 0.762 eV among these 3 methods, or 22% of their mean size.", "They agree on the sign of each energy that more than one of them gives."], "rates_per_second": {"about": "At 25, 100, 250 and 400 °C, for crossing one copy of that saddle from the site that its barrier counts from, by transition-state theory with no tunnelling or recrossing. Every method takes r²SCAN+rVV10's prefactors, which treat the adatom alone, on a held slab, as a quantum harmonic oscillator. The prefactors haven't been checked against measurements, and an error of 0.1 eV in a barrier changes a rate 49-fold at 25 °C and 5.6-fold at 400 °C.", "hopping, in the easiest direction": {"prefactor": "6.8e12, 6.7e12, 6.6e12, 6.5e12 (from vibrations of 5.5, 5.5 and 7.6 THz at the site, and 4.6 and 7.8 THz across the saddle)", "r²SCAN+rVV10": "8.4e3, 5.1e5, 5.5e7, 7.4e8", "PBEsol": "1.5e4, 8.1e5, 7.7e7, 9.6e8", "RPBE": "9.7e4, 3.6e6, 2.2e8, 2.2e9", "fastest_over_slowest": "12, 7.1, 4, 3"}}, "routes_in_r²SCAN+rVV10": {"barrier for hopping, in the easiest direction": "Routes of this height span the whole plane. On the corrected potential one of them has 1 move, of 2.4 Å, and advances by (2.4, 0.0) Å."}, "sites_and_saddles_in_r²SCAN+rVV10": {"lowest site": {"place": "a fourfold hollow", "nearest_neighbours_A": "4 Cu at 2.42", "height_over_the_clean_slab's_outermost_atom_A": 1.69, "most_displaced_atom_of_the_slab": "Cu, by 0.05 Å", "adatom's_Bader_charge_e": 1.0, "adatom's_Hirshfeld_moment_muB": 0.0, "change_in_the_work_function_eV": -0.21, "atoms_around_the_adatom_A": "Al 0.00 0.00 0.00; Cu 1.24 1.25 -1.65; Cu 1.24 -1.25 -1.65; Cu -1.25 -1.25 -1.65; Cu -1.25 1.25 -1.65; Cu 0.00 0.00 -3.51"}, "saddle of the hop": {"energy_over_the_lowest_site_eV": 0.527, "place": "a bridge", "nearest_neighbours_A": "1 Cu at 2.33, 1 Cu at 2.34", "height_over_the_clean_slab's_outermost_atom_A": 1.92, "most_displaced_atom_of_the_slab": "Cu, by 0.06 Å", "adatom's_Bader_charge_e": 0.82, "adatom's_Hirshfeld_moment_muB": 0.0, "change_in_the_work_function_eV": -0.24, "adatom's_rough_share_of_the_motion_along_the_path": 0.94, "atoms_around_the_adatom_A": "Al 0.00 0.00 0.00; Cu -1.26 0.00 -1.97; Cu 1.26 0.00 -1.97; Cu -1.22 2.42 -1.88; Cu -1.22 -2.42 -1.88; Cu 1.22 -2.42 -1.88; Cu 1.22 2.42 -1.88; Cu 0.00 -1.23 -3.75; Cu 0.00 1.23 -3.75; Cu -3.66 0.00 -1.92; Cu 3.67 0.00 -1.92"}, "saddle of the exchange, whose barrier isn't given": {"nearest_neighbours_A": "1 Cu at 2.25, 1 Cu at 2.34, 1 Cu at 2.35", "height_over_the_clean_slab's_outermost_atom_A": 1.56, "most_displaced_atom_of_the_slab": "Cu, by 1.79 Å, with its neighbours 1 Al at 2.25, 2 Cu at 2.30, 2 Cu at 2.46, 1 Cu at 2.65 Å", "adatom's_Bader_charge_e": 1.21, "adatom's_Hirshfeld_moment_muB": 0.0, "change_in_the_work_function_eV": -0.15, "adatom's_rough_share_of_the_motion_along_the_path": 0.11, "atoms_around_the_adatom_A": "Al 0.00 0.00 0.00; Cu -2.17 -0.01 -0.60; Cu 1.19 1.26 -1.58; Cu 1.18 -1.28 -1.58; Cu -1.22 2.17 -1.25; Cu -1.23 -2.19 -1.25; Cu -0.08 -0.01 -3.34; Cu -2.46 -0.01 -3.23; Cu 3.59 -1.22 -1.58; Cu 3.59 1.21 -1.58; Cu 1.01 3.66 -1.55; Cu 1.01 -3.68 -1.55; Cu 2.37 -0.01 -3.38; Cu -0.06 2.43 -3.40; Cu -0.06 -2.45 -3.40"}, "end of the exchange": {"nearest_neighbours_A": "1 Cu at 2.41, 2 Cu at 2.45, 2 Cu at 2.50, 1 Cu at 2.59, 1 Cu at 2.60, 1 Cu at 2.61, 1 Cu at 2.67", "height_over_the_clean_slab's_outermost_atom_A": 0.16, "most_displaced_atom_of_the_slab": "Cu, by 2.48 Å, with its neighbours 1 Cu at 2.38, 2 Cu at 2.40, 1 Al at 2.41 Å", "place": "in the place of the atom that it pushed out", "adatom's_Bader_charge_e": 1.6, "adatom's_Hirshfeld_moment_muB": 0.0, "change_in_the_work_function_eV": -0.23, "atoms_around_the_adatom_A": "Al 0.00 0.00 0.00; Cu -1.31 1.32 1.54; Cu -0.02 -2.44 -0.16; Cu 2.44 0.04 -0.16; Cu -2.49 0.05 -0.12; Cu -0.03 2.49 -0.12; Cu 1.19 -1.18 -1.96; Cu -1.24 -1.16 -1.96; Cu 1.18 1.25 -1.96; Cu -1.25 1.26 -2.00; Cu 2.42 -2.40 -0.16; Cu -2.46 -2.38 -0.16; Cu 2.41 2.48 -0.16; Cu -2.49 2.52 -0.15; Cu -0.03 0.04 -3.83"}}, "clean_surface": {"work_function_eV": {"r²SCAN+rVV10": 4.7, "PBEsol": 4.73, "RPBE": 4.38}, "top_layer's_d_band_centre_from_the_Fermi_level_eV": {"r²SCAN+rVV10": {"Cu": -2.59}}}, "free_atom": {"moment_muB": {"r²SCAN+rVV10": 1.0, "PBEsol": 1.0, "RPBE": 1.0}}, "run_times": ["r²SCAN+rVV10 relaxation of a bulk metal in the DFT code (1 atoms): 8 s on 8 vCPUs (AMD EPYC).", "r²SCAN+rVV10 relaxation of a clean slab (80 atoms): 342 s on 16 vCPUs (AMD EPYC).", "search for sites and paths on the learned potential PET-MAD-S v1.6.0 (81 atoms): 114 s on 8 vCPUs (Intel Xeon).", "r²SCAN+rVV10 single points that steer the search in the DFT code, 2 runs (81 atoms): 14 to 18 s each on one H100.", "search for sites and paths on the learned potential PET-MAD-S v1.6.0, corrected to the DFT points so far, 2 runs (81 atoms): 140 to 189 s each on 8 vCPUs (Intel Xeon).", "r²SCAN+rVV10 points that settle a minimum, and its search for lower states, in the DFT code, 2 runs (81 atoms): 33 to 38 s each on one H100.", "r²SCAN+rVV10 points that settle a saddle, and its search for lower states, in the DFT code, 2 runs (81 atoms): 36 to 40 s each on one H100.", "r²SCAN+rVV10 single point of a clean slab, with the search for lower states, in the DFT code (80 atoms): 438 s on 16 vCPUs (AMD EPYC).", "r²SCAN+rVV10 states of a free atom in the DFT code (1 atoms): 222 s on 8 vCPUs (AMD EPYC).", "r²SCAN+rVV10 single points for the adatom's vibrations in the DFT code, 2 runs (81 atoms): 20 s each on one H100.", "PBEsol relaxation of a bulk metal in the DFT code (1 atoms): 7 s on 8 vCPUs (AMD EPYC).", "PBEsol relaxation of a clean slab, 2 runs (80 atoms): 25 to 311 s each on 16 vCPUs (AMD EPYC).", "PBEsol single point of a clean slab, with the search for lower states, in the DFT code (80 atoms): 374 s on 16 vCPUs (AMD EPYC).", "PBEsol states of a free atom in the DFT code (1 atoms): 65 s on 8 vCPUs (AMD EPYC).", "PBEsol points that settle a minimum, and its search for lower states, in the DFT code (81 atoms): 24 s on one H100.", "PBEsol points that settle a saddle, and its search for lower states, in the DFT code, 2 runs (81 atoms): 26 to 27 s each on one H100.", "RPBE relaxation of a bulk metal in the DFT code (1 atoms): 6 s on 8 vCPUs (AMD EPYC).", "RPBE relaxation of a clean slab, 2 runs (80 atoms): 24 to 335 s each on 16 vCPUs (AMD EPYC).", "RPBE single point of a clean slab, with the search for lower states, in the DFT code (80 atoms): 317 s on 16 vCPUs (AMD EPYC).", "RPBE states of a free atom in the DFT code (1 atoms): 41 s on 8 vCPUs (AMD EPYC).", "RPBE points that settle a minimum, and its search for lower states, in the DFT code (81 atoms): 32 s on one H100.", "RPBE points that settle a saddle, and its search for lower states, in the DFT code, 2 runs (81 atoms): 31 s each on one H100."]}